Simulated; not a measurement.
{"formula": "CuAl2O4", "space_group": "Fd-3m", "property": "relaxed structure and ground state", "method": {"name": "RPBE", "program": "dft", "in_general": "The crystal is relaxed with density functional theory in a plane-wave PAW code, using RPBE, a GGA functional, with spin. DFT starts from a learned potential's guess (PET-MAD or PET-OMat) where that lies near the starting structure, and from the starting structure too where the guess goes far. A few collinear magnetic orders are tried wherever a moment survives, and the relaxation keeps the starting symmetry unless such an order lowers it. All this is at 0 K, for perfectly ordered crystals, without zero-point energy, spin–orbit coupling, a Hubbard U or long-range dispersion forces.", "caveats": ["The ground state's runs didn't search the filling of the open d or f shell, so a state of lower energy, perhaps with a gap, may have been missed.", "It is calculated as a normal spinel, with all the Cu on the tetrahedral sites. Real samples are partly inverted."]}, "values": {"volume_Å3_per_atom": 9.98, "density_g_per_cm3": 4.31, "formation_energy_eV_per_atom": -2.059, "band_gap_eV": 0.0, "magnetic_order": "ferromagnetic", "net_spin_moment_μB_per_formula_unit": 1.0, "largest_atomic_spin_moment_μB": 0.62}, "structure": {"origin_choice": 2, "cell": {"a": 8.238}, "sites": [["Cu", "8a", 0.125, 0.125, 0.125], ["Al", "16d", 0.5, 0.5, 0.5], ["O", "32e", 0.2649, 0.2649, 0.2649]], "relaxed_in": "RPBE", "starting_structure": "a calculated one from the Materials Project", "before_relaxation": {"space_group": "Fd-3m", "origin_choice": 2, "cell": {"a": 8.062}, "sites": [["Cu", "8a", 0.125, 0.125, 0.125], ["Al", "16d", 0.5, 0.5, 0.5], ["O", "32e", 0.2645, 0.2645, 0.2645]]}}, "notes_on_the_results": {"notes": ["Relaxed CuAl₂O₄: space group Fd-3m, 14 atoms in the primitive cell, 9.98 Å³ per atom, 4.31 g/cm³", "Neighbours: Cu has 4 O at 2.00 Å [CuO₄ tetrahedron]. Al has 6 O at 1.94 Å [AlO₆ octahedron, angles 83 to 97°]. O has 3 Al at 1.94 Å and 1 Cu at 2.00 Å. The shortest Al–Al distance is 2.91 Å, Cu–Al 3.42 Å and Cu–Cu 3.57 Å.", "Formation energy: −2.059 eV per atom, from fcc Cu (space group Fm-3m), fcc Al (space group Fm-3m) and O₂ molecules.", "Magnetism: ferromagnetic, with a net moment of 1.00 μB per formula unit (μ₀M = 0.167 T). The moments within atomic spheres, whose radii are about 0.4 of each atom's shortest bond and so grow with it, are Cu 0.62, O 0.08 μB.", "This is the lowest state found from 15 collinear starts. On the structure relaxed from parallel spins, rougher runs with fewer k-points give the states these energies in meV per Cu, by the share of Cu–Cu pairs that are opposed: parallel, 0; all at 3.57 Å and all at 6.83 Å, +15.8; 1/4 at 3.57 Å and 7/12 at 6.83 Å, +30; 1/4 at 3.57 Å and 3/4 at 6.83 Å, +33. With the full k-points, and relaxed only where that promised a gain, the best other state lies 18.6 meV per Cu higher. The list leaves out further states, from +40 up.", "Band gap (RPBE): none, so it is a metal. The density of states at the Fermi level, averaged over about 0.1 eV, is 0.78 per eV per atom. Its spin polarisation is 100%, in favour of the minority spin. It is a half-metal: the majority spin has a gap of 3.43 eV, with the Fermi level 0.26 eV above the gap's lower edge."]}, "run_times": {"this_calculation": ["RPBE single point, 18 runs: from 3 s (14 atoms, 4×4×4 k-mesh, spin-polarised) to 45 s (14 atoms, 9×9×9 k-mesh, spin-polarised) on 4 vCPUs, summing to 2.9 min.", "RPBE single point (56 atoms, 32 k-points, spin-polarised, light settings): 9 s on 16 vCPUs (AMD EPYC).", "RPBE relaxation (14 atoms, 7×7×7 k-mesh, spin-polarised, 5 steps): 4 s on 16 vCPUs (AMD EPYC).", "RPBE single point with band energies (14 atoms, 9×9×9 k-mesh, bands at 68 k-points, spin-polarised): 5 s on 16 vCPUs (AMD EPYC).", "RPBE single point with band energies (14 atoms, 9×9×9 k-mesh, bands at 9 k-points, spin-polarised): 19 s on 4 vCPUs (Intel Xeon).", "Together these used 18 vCPU-minutes."]}}